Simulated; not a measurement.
{"formula": "Na2PuCl5", "space_group": "Cmcm", "property": "effective masses", "method": {"name": "r²SCAN+rVV10 without spin–orbit coupling or phonons, as the bare bands' conductivity masses, averaged over each edge's carriers at 300 K", "program": "The DFT code and BoltzTraP2 26.3.1"}, "notes": ["A carrier's mass is the harmonic mean over directions.", "The distance to the next band is the least at one k-point, among the states within 0.1 eV of the edge.", "A density-of-states mass is that of one band with both spins which would hold as many carriers.", "The moments are held in their order, which a real crystal may have lost at 300 K. Another order, even of nearly the same energy, can halve or double a heavy mass.", "Values are capped at 50 mₑ. A heavier mass is only rough, and the interpolation's noise can make it far too light.", "In reality an actinide's 5f bands are much changed by spin–orbit coupling and by correlation, which are left out, so the figures for any edge that is made of them are only a rough guide.", "Coordinates of k are in the reciprocal axes of the conventional cell.", "The remaining notes are on the crystal's structure and ground state.", "A partly filled 5f shell has several states in r²SCAN, and a calculation can end in one that is up to 0.1 eV per atom above the lowest, with another gap and another ranking of the magnetic orders.", "r²SCAN puts the filled 5f levels of plutonium too high and the empty ones too low, so the real gap may be much wider than r²SCAN's, as it was by 1.5 to 2 eV in our tests of three dioxides.", "r²SCAN+rVV10 can choose the wrong magnetic order, or give one to a crystal that really has none."], "caution": "Some of these results are doubtful; see the notes after them.", "structure": {"cell": {"a": 5.387, "b": 13.243, "c": 13.575}, "sites": [["Na", "8f", 0, 0.1481, 0.0548], ["Pu", "4c", 0, 0.8053, 0.25], ["Cl", "4c", 0, 0.2511, 0.25], ["Cl", "8f", 0, 0.0463, 0.6199], ["Cl", "8f", 0, 0.3136, 0.5834]], "relaxed_in": "r²SCAN+rVV10", "starting_structure": "a calculated one from the Alexandria database"}, "values": {"electron_mass_mₑ": 13, "electron_masses_by_direction_mₑ": {"along a": 5.7, "along c": 20, "along b": "over 50"}, "electron_density_of_states_mass_mₑ": 8.2, "effective_density_of_conduction_states_at_300_K_per_cm3": 5.9e+20, "conduction_bottom_at": "zone-boundary point k = (0.5, 0.5, 0)", "distance_to_the_next_conduction_band_of_its_spin_eV": 0.0, "distance_to_the_conduction_bottom_of_the_other_spin_eV": 1.62, "hole_mass_mₑ": 42, "hole_masses_by_direction_mₑ": {"along a": 14, "along c": "over 50", "along b": "over 50"}, "hole_density_of_states_mass_mₑ": 16, "effective_density_of_valence_states_at_300_K_per_cm3": 1.5e+21, "valence_top_at": "zone-boundary point k = (0.5, 0.5, 0)", "distance_to_the_next_valence_band_of_its_spin_eV": 0.0, "distance_to_the_valence_top_of_the_other_spin_eV": 2.21}, "ground_state": {"method": "r²SCAN+rVV10", "program": "dft", "energy_above_hull_meV_per_atom": 84, "magnetic_order": "ferromagnetic", "kind_of_order_is_decided_in_this_method": false}, "notes_on_the_results": {"notes": ["Electrons, whose edge lies at the zone-boundary point k = (0.5, 0.5, 0): 5.72 mₑ along a, 19.5 along c and 1400 along b, with a harmonic mean of 13.2. Their density-of-states mass, that of one band with both spins which would hold as many carriers as all their valleys do, is 8.23 mₑ. At the edge's own wavevector, the next band of its spin lies 0.05 eV higher. Among the states within 0.1 eV of the edge, that vertical distance falls to zero. The other spin's edge lies about 1.62 eV higher.", "Holes, whose edge lies at the zone-boundary point k = (0.5, 0.5, 0): 14.2 mₑ along a, 6200 along c and 69000 along b, with a harmonic mean of 42.5. Their density-of-states mass, that of one band with both spins which would hold as many carriers as all their valleys do, is 15.5 mₑ. Two bands of one spin meet at the edge, to within 5 meV. The other spin's edge lies about 2.21 eV lower.", "The gap of these bands, 0.94 eV, is well under HSE06's, 3.60, so their edges may be other states than the real ones, or have other shapes.", "The remaining notes are on the crystal's structure and ground state.", "The ground state's moments on plutonium are the spins alone, without the orbital moments that spin–orbit coupling brings. The real moments on plutonium, and their order, may be quite different, or they may vanish.", "The magnetic order is undecided, since the lowest states are too close to rank with confidence."], "on_the_method": {"known_error": "We have no test on magnets or on bands as narrow as its electrons' and holes', whose masses depend strongly on the functional, and whose real carriers often hop as small polarons."}}, "run_times": {"this_property": ["r²SCAN+rVV10 single point with band energies, 5 runs (16 atoms, 144 k-points, spin-polarised): from 76 s (bands at 2 k-points) to 4.0 min (bands at 320 k-points) on 16 vCPUs (Intel Xeon), summing to 12 min.", "BoltzTraP2, band interpolation and Boltzmann transport (16 atoms, 9 bands, 75 irreducible k-points): 3 s on 4 vCPUs (Intel Xeon).", "Together these used 3.2 vCPU-hours."]}}